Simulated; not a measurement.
{"formula": "FrSbF6", "space_group": "R-3", "property": "electric field gradients and quadrupole couplings", "method": {"name": "r²SCAN", "program": "dft", "known_error": "In our tests on 74 crystals, 83 quadrupole couplings of various elements lay typically 10% from the measured ones, and within 25% four times in five, though small ones can be far off."}, "notes": ["The gradients are for atoms at rest. Vzz is the tensor's principal value of largest size. A coupling is the size of eQVzz/h, for the isotope's tabulated quadrupole moment Q (Stone, IAEA, INDC(NDS)-0833, 2021).", "Spin–orbit coupling is left out, which can move the gradients at and beside Sb. In our tests it moved some heavy elements' by next to nothing, and Bi's in Bi₂Se₃ by over half.", "We haven't compared a gradient at Fr with measurement, so the known error doesn't cover it.", "The remaining notes are on the crystal's structure and ground state.", "Nearly all the compounds of Fr from which the hull is built are copies of like elements' compounds, so a missing competing phase is likelier than usual.", "The gap of a halide in r²SCAN is typically 25 to 35% too narrow, by our tests.", "With spin–orbit coupling a gap in r²SCAN is usually too narrow, so it needn't be nearer the real one than the gap without."], "structure": {"cell": {"a": 7.986, "c": 8.267}, "sites": [["Fr", "3a", 0, 0, 0], ["Sb", "3b", 0, 0, 0.5], ["F", "18f", 0.0484, 0.2121, 0.6344]], "relaxed_in": "r²SCAN", "starting_structure": "a guess, made by putting other elements into another crystal's structure, with its cell estimated from like compounds, by learned potentials and a fit to DFT's volumes"}, "values": {"sites": {"Fr": {"Vzz_1e21_V_per_m2": 9.81, "asymmetry": 0.0}, "Sb": {"Vzz_1e21_V_per_m2": -1.17, "asymmetry": 0.0, "Vzz_axis": "along c", "isotope": "121Sb", "quadrupole_coupling_size_MHz": 15.4, "highest_NQR_line_MHz": 4.62}, "F": {"Vzz_1e21_V_per_m2": 15.3, "asymmetry": 0.06}}}, "ground_state": {"method": "r²SCAN", "program": "dft", "energy_above_hull_meV_per_atom": 0, "magnetic_order": "none"}, "notes_on_the_results": {"notes": ["By Löwdin's projections, Sb's p orbital along the axis of Vzz holds 0.50 electrons, and the two across it 0.48 each on average. These counts move charge from anions to cations, so they compare only between sites with like neighbours, and to about 0.03 electron. In our tests an imbalance of under 0.2 electron followed the gradient poorly."]}, "run_times": {"this_property": ["r²SCAN single point with electric field gradients (8 atoms, 275 k-points): 11 s on 4 vCPUs (Intel Xeon).", "r²SCAN single point (8 atoms, 275 k-points): 17 s on 4 vCPUs (Intel Xeon).", "Together these used 1.9 vCPU-minutes."]}}